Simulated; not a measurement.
{"formula": "NiBiAs", "space_group": "Pmn2_1", "property": "plasma frequency and Fermi velocity", "method": {"name": "r²SCAN", "program": "The DFT code and BoltzTraP2 26.3.1", "known_error": "In our tests on 28 metals, its plasma frequencies missed the measured ones by 13% in the median and were mostly too high, most of all in the magnets Fe and FeSn, at 1.7 and 2.6 times the measured."}, "notes": ["BoltzTraP2 interpolated the bands from 735 irreducible k-points. The sums over the Fermi surface are at 300 K, without spin–orbit coupling. The plasma frequency is Drude's, unscreened. All electrons are taken to have one mean free path λ, which isn't calculated. Correlations that make electrons heavier are left out."], "structure": {"cell": {"a": 3.785, "b": 5.055, "c": 6.235}, "sites": [["Ni", "2a", 0, 0.2014, 0], ["Bi", "2a", 0, 0.4643, 0.3675], ["As", "2a", 0, 0.0307, 0.6479]], "relaxed_in": "r²SCAN", "starting_structure": "a calculated one from the Alexandria database"}, "values": {"plasma_frequency_eV": 4.98, "rms_fermi_velocity_1e5_m_per_s": 6.36, "resistivity_times_mean_free_path_1e-16_ohm_m2": 13.3, "lowest_plasma_frequency_eV": 4.6, "highest_plasma_frequency_eV": 5.45, "resistivity_times_mean_free_path_along_best_axis_1e-16_ohm_m2": 11.3, "resistivity_times_mean_free_path_along_worst_axis_1e-16_ohm_m2": 15.1}, "ground_state": {"method": "r²SCAN", "program": "dft", "energy_above_hull_meV_per_atom": 93, "magnetic_order": "none"}, "notes_on_the_results": {"notes": ["The plasma frequency is 5.45 eV along a, 4.86 along b and 4.60 along c, with a root mean square of 4.98. On their own k-mesh, these sums have 0.47 states per eV and atom at the Fermi level.", "The resistivity times λ is 11.3 × 10⁻¹⁶ Ω m² along a, 14.1 along b and 15.1 along c, with a harmonic mean of 13.3."]}, "run_times": {"this_property": ["r²SCAN single point with band energies (6 atoms, 400 k-points, bands at 117 k-points): 31 s on 4 vCPUs (Intel Xeon).", "r²SCAN single point with band energies, 4 runs (6 atoms, 400 k-points): from 16 s (bands at 320 k-points) to 20 s (bands at 735 k-points) on 16 vCPUs (Intel Xeon), summing to 72 s.", "BoltzTraP2, band interpolation and Boltzmann transport, 3 runs (6 atoms, 6 bands): from 6 s (117 irreducible k-points) to 7 s (735 irreducible k-points) on 4 vCPUs (AMD EPYC), summing to 19 s.", "Together these used 23 vCPU-minutes."]}}